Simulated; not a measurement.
{"conductor": "Ta (bcc)", "boundary": "Σ37 (750)[001] symmetric tilt boundary", "disorientation_deg": 18.9, "series": ["The resistance of grain boundaries in Ta (bcc): symmetric tilt about [001]", "The resistance of the Σ37 (750)[001] symmetric tilt boundary in cubic conductors"], "method": "Landauer transmission at zero bias between two semi-infinite perfect crystals, from plane-wave PAW DFT in our DFT code, in r²SCAN, PBEsol, LAK (the meta-GGA of Lebeda, Aschebrock and Kümmel) and PBEsol+SOC (with spin–orbit coupling), all on one structure. The junction's potential comes from a slab of 128 atoms, with about 15 Å or more of each crystal, k-points that span 38 Å or more, a Gaussian smearing of 0.1 eV and no search for lower electronic states. Each crystal's potential comes from a bulk run of its own. The plane waves fade out smoothly around 330 eV in r²SCAN, 300 eV in PBEsol, 570 eV in LAK and 300 eV in PBEsol+SOC. The conductance per area, G, is averaged over the electrons' energies at 300 K, with the atoms at rest, and is summed over 542 inequivalent k-points in r²SCAN, which the program refined. With G₁ and G₂ the perfect crystals' ballistic conductances, the specific resistance is 1/G − (1/G₁ + 1/G₂)/2, a formula that takes the arriving electrons' directions to be randomised. 1 fΩ m² is 10⁻¹⁵ Ω m². In r²SCAN, PBEsol, LAK and PBEsol+SOC we left out the program's second self-consistent run, at 300 K and on refined k-points.", "structure_found_by": "The clean boundary is flat, ordered and at 0 K. 5,076 trials on interatomic potentials, ranked by the learned potential PET-MAD, proposed its forms. r²SCAN relaxed the best in a periodic bicrystal, whose boundaries are about 13 Å apart, and this is the lowest that ended soundly, or the simplest that ties with it. It was then set between two perfect crystals at r²SCAN's lattice, which were held at the offset of that bicrystal's grains, and r²SCAN relaxed the 19 Å between them again, in a slab with about 7 Å or more of each.", "tests": "On 15 ordered grain boundaries in 11 conductors, 25 Å of each crystal in the slab changed the resistance by at most 0.5%. Relaxing a region about 10 Å thicker around each of those boundaries changed its resistance by at most 2%. As a second code, SIESTA with TBtrans repeated 200 of our smaller ordered boundaries in PBEsol, on the same structures and by the same formula. Of those, 95 had a guest, and 183 were drawn at random. It gave no result on 2 more. Our DFT code's whole resistance differed from SIESTA's by a median 1.3%, and by at most 20%.", "lab_check": "This method missed its lab check. As a share of what measured polycrystals show for each boundary crossed, which is itself uncertain by up to twofold, the median resistance of clean coincidence boundaries was about 90% in Al, 20% in Cu and 20% in Ni. Against less certain measurements it was about 50% in Au and 80% in Mo. Aluminium's coherent twin resisted 9 times as much as in its one measurement, in each of two programs. Earlier studies by this method missed too, as real boundaries in bulk metals resisted more than the calculated ones.", "results": {"r²SCAN": {"specific_resistance_fOhm_m2": 0.541, "conductance_per_fOhm_m2": 0.8931, "perfect_crystal's_ballistic_conductance_per_fOhm_m2": 1.73, "percent_of_channels_reflected": 48.3, "program's_estimate_of_the_k_sum's_error_in_the_conductance_percent": 0.9}, "PBEsol": {"specific_resistance_fOhm_m2": 0.512, "conductance_per_fOhm_m2": 0.9293, "perfect_crystal's_ballistic_conductance_per_fOhm_m2": 1.77, "percent_of_channels_reflected": 47.6, "program's_estimate_of_the_k_sum's_error_in_the_conductance_percent": 0.9}, "LAK": {"specific_resistance_fOhm_m2": 0.582, "conductance_per_fOhm_m2": 0.8403, "perfect_crystal's_ballistic_conductance_per_fOhm_m2": 1.64, "percent_of_channels_reflected": 48.9, "program's_estimate_of_the_k_sum's_error_in_the_conductance_percent": 0.8}, "PBEsol+SOC": {"specific_resistance_fOhm_m2": 0.524, "conductance_per_fOhm_m2": 0.9165, "perfect_crystal's_ballistic_conductance_per_fOhm_m2": 1.76, "percent_of_channels_reflected": 48.0, "program's_estimate_of_the_k_sum's_error_in_the_conductance_percent": 1.0}}, "range_across_methods_as_percent_of_their_mean": 12.9, "resistivity_that_one_such_boundary_across_a_line_every_10_nm_would_add_uOhm_cm": {"r²SCAN": 5.41, "PBEsol": 5.12, "LAK": 5.82, "PBEsol+SOC": 5.24}, "copper_calculated_likewise": {"boundary": "Σ5 (210)[001] symmetric tilt boundary", "specific_resistance_fOhm_m2": {"r²SCAN": 0.142, "PBEsol": 0.14, "LAK": 0.146}, "this_boundary's_over_that": {"r²SCAN": 3.8, "PBEsol": 3.7, "LAK": 4.0}}, "the_boundary": {"about": "In r²SCAN, for the clean boundary in the periodic bicrystal. A bond joins atoms within 3.99 Å. An atom is disturbed if its neighbours lie, as a root mean square, over a tenth of the shortest bond from their places in either grain.", "lattice_constants_A": [3.305, 3.305, 3.305], "energy_J_m2": 1.115, "excess_volume_A3_per_A2": 0.15, "repeat's_area_A2": 47.0, "the_boundary's_plane_is": "a glide plane", "disturbed_atoms_per_nm2": 29.8, "net_bonds_missing_per_nm2": 0.0, "shortest_distances_A": {"bicrystal": {"Ta–Ta": 2.61}, "bulk": {"Ta–Ta": 2.86}}}, "its_electrons": {"method": "r²SCAN", "percent_reflected_at_0.15_eV_below_the_Fermi_level_at_it_and_0.15_eV_above": [49, 48, 49], "least_and_most_Bader_charge_e": {"between_the_crystals": {"Ta": [-0.13, 0.08]}, "in_the_lower_crystal": {"Ta": 0.0}}}, "structure": {"repeat_in_the_plane_A": [[3.3048, 0.0, 0.0], [1.6524, 14.2146, 0.0]], "lower_crystal": {"fills_the_heights_below_A": 3.532, "vectors_A": [[3.3048, 0.0, 0.0], [1.6524, 14.2146, 0.0], [1.6524, 2.3051, 0.3842]], "atoms_A": [["Ta", 3.718, 9.508, 6.414]]}, "atoms_between_A": [["Ta", 3.712, 7.604, 3.717], ["Ta", 2.055, 9.906, 4.118], ["Ta", 3.712, 12.2, 4.495], ["Ta", 0.418, 0.305, 4.874], ["Ta", 2.082, 2.609, 5.279], ["Ta", 3.731, 4.906, 5.638], ["Ta", 2.059, 7.234, 6.004], ["Ta", 3.683, 9.535, 6.45], ["Ta", 2.031, 11.82, 6.807], ["Ta", 3.713, 14.144, 7.153], ["Ta", 0.462, 2.224, 7.612], ["Ta", 2.126, 4.51, 7.947], ["Ta", 3.736, 6.856, 8.245], ["Ta", 1.976, 9.154, 8.815], ["Ta", 3.605, 11.431, 9.134], ["Ta", 2.016, 13.779, 9.382], ["Ta", 2.19, 1.88, 10.006], ["Ta", 0.581, 4.146, 10.28], ["Ta", 2.178, 6.497, 10.429], ["Ta", 3.492, 8.846, 11.259], ["Ta", 1.801, 11.116, 11.474], ["Ta", 3.524, 13.475, 11.571], ["Ta", 0.714, 1.661, 12.502], ["Ta", 2.417, 3.939, 12.61], ["Ta", 0.769, 6.325, 12.634], ["Ta", 1.596, 13.432, 13.789], ["Ta", 3.243, 11.046, 13.813], ["Ta", 1.541, 8.768, 13.921], ["Ta", 2.697, 6.368, 14.852], ["Ta", 0.974, 4.009, 14.949], ["Ta", 2.666, 1.738, 15.164], ["Ta", 3.004, 13.604, 15.994], ["Ta", 1.407, 11.254, 16.143], ["Ta", 3.016, 8.987, 16.418], ["Ta", 1.19, 6.672, 17.041], ["Ta", 2.779, 4.323, 17.289], ["Ta", 1.15, 2.046, 17.608], ["Ta", 4.562, 13.963, 18.178], ["Ta", 2.953, 11.617, 18.476], ["Ta", 1.288, 9.331, 18.811], ["Ta", 2.887, 7.037, 19.27], ["Ta", 1.205, 4.713, 19.616], ["Ta", 2.857, 2.427, 19.973], ["Ta", 1.233, 0.127, 20.419], ["Ta", 4.557, 12.013, 20.785], ["Ta", 2.908, 9.717, 21.144], ["Ta", 1.244, 7.412, 21.549], ["Ta", 2.885, 5.093, 21.928], ["Ta", 1.229, 2.799, 22.305], ["Ta", 2.885, 0.497, 22.706]], "upper_crystal": {"fills_the_heights_above_A": 22.891, "vectors_A": [[-3.3048, 0.0, 0.0], [-1.6524, -14.2146, 0.0], [-1.6524, -2.3051, 0.3842]], "atoms_A": [["Ta", 1.239, 4.706, 19.625]]}}, "run_times": ["r²SCAN relaxation between two leads, in our DFT code (86 atoms): 18 s on one H100.", "r²SCAN transmission in our DFT code (128 atoms): 125 s on one H100.", "PBEsol transmission in our DFT code (128 atoms): 148 s on one H100.", "LAK transmission in our DFT code (128 atoms): 179 s on one H100.", "PBEsol+SOC transmission in our DFT code (128 atoms): 885 s on one H100."]}